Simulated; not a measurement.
{"formula": "RhAsP", "space_group": "P2_1", "property": "effective masses", "method": {"name": "r²SCAN without spin–orbit coupling or phonons, as the bare bands' conductivity masses, averaged over each edge's carriers at 300 K", "program": "The DFT code and BoltzTraP2 26.3.1", "known_error": "We have no test on the edges of a gap that may lie between d levels, whose masses depend strongly on the functional."}, "notes": ["A carrier's mass is the harmonic mean over directions.", "The distance to the next band is the least at one k-point, among the states within 0.1 eV of the edge.", "Coordinates of k are in the reciprocal axes of the conventional cell."], "caution": "The crystal's structure or ground state is in some doubt; see the notes after the results.", "structure": {"cell": {"a": 5.934, "b": 5.954, "c": 6.023, "beta": 113.5}, "sites": [["Rh", "2a", 0.22, 0, 0.4701], ["Rh", "2a", 0.2364, 0.5025, 0.9526], ["As", "2a", 0.1641, 0.8805, 0.0642], ["As", "2a", 0.3391, 0.3814, 0.3849], ["P", "2a", 0.1619, 0.6327, 0.5682], ["P", "2a", 0.3443, 0.129, 0.8802]], "relaxed_in": "r²SCAN", "starting_structure": "a calculated one from the Alexandria database"}, "values": {"electron_mass_mₑ": 1.6, "electron_masses_by_direction_mₑ": {"at 6° from the normal to the bc plane": 1.0, "at 6° from c": 2.3, "along b": 2.4}, "electron_density_of_states_mass_mₑ": 3.5, "effective_density_of_conduction_states_at_300_K_per_cm3": 1.7e+20, "conduction_bottom_at": "near k = (0.03, 0, 0.14)", "distance_to_the_next_conduction_band_eV": 0.0, "hole_mass_mₑ": 0.42, "hole_masses_by_direction_mₑ": {"at 9° from the normal to the bc plane": 0.27, "along b": 0.56, "at 9° from c": 0.6}, "hole_density_of_states_mass_mₑ": 0.98, "effective_density_of_valence_states_at_300_K_per_cm3": 2.4e+19, "valence_top_at": "zone-boundary point k = (0.5, 0, 0)", "distance_to_the_next_valence_band_eV": 0.0}, "ground_state": {"method": "r²SCAN", "program": "dft", "energy_above_hull_meV_per_atom": 12, "magnetic_order": "none"}, "notes_on_the_results": {"notes": ["The remaining notes are on the crystal's structure and ground state.", "Learned potentials relaxed some other structures of this formula and put them higher, and DFT didn't calculate them, so one may still be lower.", "At its size, the gap in r²SCAN is typically 20 to 40% too narrow, by our tests, and can be under half the real one."]}, "run_times": {"this_property": ["r²SCAN single point with band energies, 5 runs (12 atoms, 120 k-points): from 14 s (bands at 259 k-points) to 28 s (bands at 320 k-points) on 16 vCPUs, summing to 1.9 min.", "r²SCAN single point with band energies (12 atoms, 120 k-points, bands at 1 k-point): 21 s on 4 vCPUs (AMD EPYC).", "BoltzTraP2, band interpolation and Boltzmann transport (12 atoms, 4 bands, 595 irreducible k-points): 8 s on 4 vCPUs (AMD EPYC).", "Together these used 32 vCPU-minutes."]}}